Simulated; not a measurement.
{"formula": "Rb2Li14Pb3O14", "space_group": "Immm", "property": "point defect", "of": {"defect": "Rb vacancy"}, "method": {"name": "DD-RSH-CAM supercell at one k-point, with the atoms held where r²SCAN left them after a search in PBEsol, and corrected for its size", "program": "VASP 6.6.1, with our DFT code for the band gap and the permittivities, and pydefect 0.10.1 for the correction"}, "notes": ["Charges from +1 to −1 were calculated, in a supercell of 132 atoms whose images lie 10.8 Å apart. There, at one mean-value k-point, away from Γ, VASP relaxed seven defect structures with PBEsol, and then, with r²SCAN, the best at each charge that the defect held. A relaxation stops, often at its first step in the second functional, once it is predicted to gain under 4 meV more in the first or 8 meV in the second, and that gain is counted. One that runs out of steps may have up to 50 meV left. The size correction (after Kumagai and Oba) uses a static permittivity of 8.5 to 14.4 by axis.", "VASP then ran DD-RSH-CAM on two of the defect's structures and on the perfect cell, with the atoms held. Those are the states that were stable in r²SCAN or might become so, and the hybrid hasn't tested any other charge. The valence-band top is the perfect cell's highest level, moved by r²SCAN's step from its k-point to the true top, and the gap of 5.0 eV is DD-RSH-CAM's by our DFT code. These values leave out spin–orbit coupling, which widens the ground state's gap by 0.02 eV. DD-RSH-CAM's share of exact exchange falls from 100% at short range to 29% at long range, which is the inverse of the crystal's electronic permittivity, and is half way between at 0.4 Å.", "Only the nearest neighbours are listed, so longer bonds may be left out.", "In our tests on nine oxides of Zn, Cd or main-group metals, DD-RSH-CAM's gap was always wider than the measured one, by 0.7 eV on average. So this gap may be too wide, and levels may lie nearer one edge or both than is given.", "The remaining notes are on the crystal's structure and ground state.", "The gap in r²SCAN is typically 20 to 30% too narrow, by our tests."], "caution": "Some of these results are doubtful; see the notes after them.", "structure": {"cell": {"a": 7.27, "b": 7.958, "c": 12.837}, "sites": [["Rb", "4e", 0.2671, 0, 0], ["Li", "4g", 0, 0.3421, 0], ["Li", "8l", 0, 0.3547, 0.2688], ["Li", "16o", 0.2273, 0.344, 0.1345], ["Pb", "2c", 0.5, 0.5, 0], ["Pb", "4i", 0, 0, 0.228], ["O", "4f", 0.2048, 0.5, 0], ["O", "8l", 0, 0.187, 0.3728], ["O", "8l", 0, 0.2184, 0.1289], ["O", "8m", 0.2915, 0, 0.2497]], "relaxed_in": "r²SCAN", "starting_structure": "a calculated one from the Materials Project"}, "values": {"host_band_gap_eV": 5.01, "stable_charges": [0, -1], "further_charges_may_be_stable": true, "transition_levels": [{"charges": "0/-1", "above_valence_band_eV": 1.8, "below_conduction_band_eV": 3.21}]}, "ground_state": {"method": "r²SCAN", "program": "our DFT code", "energy_above_hull_meV_per_atom": 0, "magnetic_order": "none"}, "notes_on_the_results": {"notes": ["As the Fermi level rises through the gap, the defect's charge goes from 0 to −1. (0/−1) lies 1.80 eV above the valence-band top and 3.21 eV below the conduction-band bottom. No positive state was found to be stable in the gap (but no starting structure put a second hole into the first one's distortion).", "Counting from the valence-band top, the study from r²SCAN's energies, in HSE06's gap of 3.4 eV, has (0/−1) at 0.94 eV. That puts (0/−1) 2.48 eV below HSE06's conduction-band bottom. That study's energy at a charge of 0 isn't plain r²SCAN's, whose self-interaction tends to spread a carrier. The trapped hole's energy is taken from its orbital, as calculated in the same structure without that carrier.", "At a charge of −1, one Rb atom nearby moves 1.6 Å, to lie between two empty sites, and then has 8 O at 2.99 to 3.58 Å and 4 Li at 3.23 Å. At a charge of 0, with one unpaired electron and 83% of the atoms' spin on one O, its 10 nearest O (at first 3.09 to 3.43 Å away) move about 0.05 Å outwards, its 10 nearest Li (at first 3.25 to 3.61 Å away) move about 0.05 Å inwards, its nearest Rb (at first 3.39 Å away) moves about 0.65 Å inwards, and its 2 nearest Pb (at first 3.51 Å away) move by under 0.05 Å on average.", "At a charge of 0, DD-RSH-CAM leaves a force of 1.1 eV/Å, net of any in the perfect cell, on an atom, so that state might gain up to some tenths of an eV by relaxing. With self-interaction taken out, the study in r²SCAN traps a hole 0.94 eV from the valence-band top, at a charge of 0. Methods can differ by half an eV or more on such a carrier, even on one structure."], "on_the_method": {"known_error": "This sort of defect wasn't checked systematically, but donors' levels deeper than 0.1 eV were 0.4 eV from measured ones on average, and anion vacancies' 0.2 eV."}}, "run_times": {"this_property": ["Our DFT code, r²SCAN DFPT permittivity and Born charges with their ground state (33 atoms, 48 k-points, further k-points of its own for the field's response): 19 s on 16 vCPUs (AMD EPYC).", "Our DFT code, RPA@r²SCAN dielectric matrix at one q-point with its ground state (33 atoms, 3 k-points, 1,549 empty bands, 150 eV screening cutoff): 41 s on 16 vCPUs (AMD EPYC).", "Our DFT code, DD-RSH-CAM single point (33 atoms, 32 k-points): 3.8 min on 16 vCPUs (Intel Xeon).", "Our DFT code, DD-RSH-CAM's screened stand-in single point with band energies (33 atoms, 32 k-points, bands at 2 k-points): 4.5 min on 16 vCPUs (Intel Xeon).", "Our DFT code, r²SCAN single point (33 atoms, 32 k-points): 19 s on 4 vCPUs (AMD EPYC).", "Our DFT code, HSE06 single point with band energies (33 atoms, 32 k-points, bands at 2 k-points): 2.3 min on 16 vCPUs (AMD EPYC).", "Our DFT code, r²SCAN single point with band energies (33 atoms, 4×4×4 k-mesh, bands at 4 k-points): 7 s on 16 vCPUs (AMD EPYC).", "Our DFT code, r²SCAN DFPT Γ-point phonons, permittivity and Born charges with their ground state (33 atoms, 48 k-points, further k-points of its own for the field's response): 89 s on 16 vCPUs (AMD EPYC).", "pydefect, finite-size charge corrections, 15 runs: 2 to 8 s each on 4 vCPUs (AMD EPYC), summing to 60 s.", "Its runs, timed or not, include those on the perfect crystal, and the semilocal search for the defect's structures."]}}